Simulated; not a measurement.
{"formula": "Ti6RhIr", "space_group": "Cmmm", "property": "Bader charges", "method": {"name": "r²SCAN, with Bader's analysis of the density", "program": "our DFT code", "known_error": "In our tests on over 100 crystals, our DFT code's and VASP's mean charges of an element differed by 0.01 e in the median, and by about 0.3 e at most, in perchlorates, where our DFT code's match a calculation with all the electrons."}, "notes": ["Sites are numbered by element in the order of the structure's list, and are given only where an element's atoms differ by 0.05 e or more.", "A Bader charge is not an oxidation state: in a salt it's usually smaller, and in an alloy it also counts how the atoms share the space.", "Our own script averages the atoms' charges, and gives any maximum of the density on a bond between two like atoms of a non-metal or metalloid to those atoms.", "Electrons between the atoms, as in an electride, count as an atom's unless the density has a maximum there.", "The values leave out spin–orbit coupling.", "The remaining notes are on the crystal's structure and ground state.", "r²SCAN can give a metal moments that are too large, or that the real one lacks, and can choose the wrong order."], "values": {"mean_charges_e": {"Ti": 0.79, "Rh": -2.13, "Ir": -2.63}, "charges_of_unlike_sites_e": {"Ti1": 0.92, "Ti2": 0.98, "Ti3": 0.48}, "mean_basin_volumes_Å3": {"Ti": 12.4, "Rh": 24.1, "Ir": 26.8}}, "structure": {"cell": {"a": 6.234, "b": 9.043, "c": 4.448}, "sites": [["Ti", "4e", 0.25, 0.25, 0], ["Ti", "4h", 0.2504, 0, 0.5], ["Ti", "4j", 0, 0.2514, 0.5], ["Rh", "2a", 0, 0, 0], ["Ir", "2b", 0.5, 0, 0]], "relaxed_in": "r²SCAN", "starting_structure": "a calculated one from the Alexandria database"}, "ground_state": {"method": "r²SCAN", "program": "our DFT code", "energy_above_hull_meV_per_atom": 49, "magnetic_order": "antiferromagnetic"}, "run_times": {"this_property": ["Our DFT code, r²SCAN single point with Bader charges (8 atoms, 720 k-points, spin-polarised): 41 s on 16 vCPUs (AMD EPYC)."]}}